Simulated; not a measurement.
{"formula": "V4AuInC2", "space_group": "P-6m2", "property": "electric field gradients and quadrupole couplings", "method": {"name": "r²SCAN", "program": "dft", "known_error": "These runs use's own PAW data, which differ from the ground state's."}, "notes": ["The gradients are for atoms at rest. Vzz is the tensor's principal value of largest size. A coupling is the size of eQVzz/h, for the isotope's tabulated quadrupole moment Q (Stone, IAEA, INDC(NDS)-0833, 2021). A site's number counts its element's sites in the structure's order.", "Spin–orbit coupling is left out, which can move the gradients at and beside Au and In. In our tests it moved some heavy elements' by next to nothing, and Bi's in Bi₂Se₃ by over half."], "caution": "Some of these results are doubtful; see the notes after them.", "values": {"sites": {"V1": {"Vzz_1e21_V_per_m2": 1.56, "asymmetry": 0.0, "isotope": "51V", "quadrupole_coupling_size_MHz": 1.96, "highest_NQR_line_MHz": 0.421}, "V2": {"Vzz_1e21_V_per_m2": 1.89, "asymmetry": 0.0, "isotope": "51V", "quadrupole_coupling_size_MHz": 2.38, "highest_NQR_line_MHz": 0.509}, "Au": {"Vzz_1e21_V_per_m2": -23.2, "asymmetry": 0.0, "Vzz_axis": "along c", "isotope": "197Au", "quadrupole_coupling_size_MHz": 307, "highest_NQR_line_MHz": 154}, "In": {"Vzz_1e21_V_per_m2": -20.2, "asymmetry": 0.0, "isotope": "115In", "quadrupole_coupling_size_MHz": 377, "highest_NQR_line_MHz": 62.9}, "C": {"Vzz_1e21_V_per_m2": 0.07, "asymmetry": 0.0}}}, "structure": {"cell": {"a": 2.971, "c": 13.369}, "sites": [["V", "2g", 0, 0, 0.3245], ["V", "2h", "1/3", "2/3", 0.166], ["Au", "1a", 0, 0, 0], ["In", "1d", "1/3", "2/3", 0.5], ["C", "2i", "2/3", "1/3", 0.2448]], "relaxed_in": "r²SCAN", "starting_structure": "a calculated one from the Open Quantum Materials Database"}, "ground_state": {"method": "r²SCAN", "program": "dft", "energy_above_hull_meV_per_atom": 57, "magnetic_order": "none"}, "notes_on_the_results": {"notes": ["By Löwdin's projections in the DFT code, Au's d orbitals hold 9.60 electrons, and dxy + dx²−y² − (dxz + dyz)/2 − dz² is +0.07, with z along the axis of Vzz. These counts move charge from anions to cations, so they compare only between sites with like neighbours, and to about 0.03 electron. A positive imbalance makes Vzz more positive, but uneven p orbitals, which aren't counted, often outweigh it.", "The gradient at Au is less sure than the known error says. Those of linear gold(I) were 11 to 38% too small, and those of square-planar gold(III) up to 1.9 mm/s off, most of all where the measured one is near zero.", "At V1, V2, In and C, a coarser mesh of k-points may change the gradient by up to a quarter, or by 0.04 × 10²¹ V/m² where it is small."]}, "run_times": {"this_property": ["r²SCAN single point with electric field gradients (8 atoms, 4,374 k-points): 72 s on 4 vCPUs (Intel Xeon).", "r²SCAN single point with electric field gradients on a coarser k-mesh as a check (8 atoms, 2,205 k-points): 16 s on 4 vCPUs (Intel Xeon).", "r²SCAN single point (8 atoms, 1,156 k-points): 39 s on 4 vCPUs (Intel Xeon).", "Together these used 8.5 vCPU-minutes."]}}